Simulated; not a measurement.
{"formula": "BaHfGeO5", "space_group": "C2/c", "property": "electronic permittivity and Born charges", "method": {"name": "HSE06 perturbation theory, with the ions held, on the structure from r²SCAN", "program": "dft", "known_error": "In our tests of HSE06 on 19 crystals without moments, the electronic permittivity was typically 2% from the measured one, and at worst 35% too low."}, "notes": ["The indices and the reflectance, at normal incidence, hold well below the gap and above the vibrations, and the polarisability is by Clausius and Mossotti's relation. A single permittivity is a mean over directions, and the single index and the reflectance follow from the mean electronic permittivity. The principal indices are listed lowest first, and the birefringence is their spread.", "Tensors have x along a and y in the plane of a and b, and a Born tensor is that of the atom at its site's listed position, with a row for each direction of the field. An element's sites are numbered in the structure's order.", "The structure's stability wasn't tested in HSE06.", "The values leave out spin–orbit coupling.", "The remaining notes are on the crystal's structure and ground state.", "The gap in r²SCAN is typically 20 to 30% too narrow, by our tests."], "structure": {"cell": {"a": 7.142, "b": 9.547, "c": 7.619, "beta": 113.71}, "sites": [["Ba", "4e", 0, 0.3315, 0.25], ["Hf", "4a", 0, 0, 0], ["Ge", "4e", 0, 0.6875, 0.25], ["O", "4e", 0, 0.0649, 0.25], ["O", "8f", 0.0906, 0.206, 0.6108], ["O", "8f", 0.192, 0.425, 0.9054]], "relaxed_in": "r²SCAN", "starting_structure": "a calculated one from the Alexandria database"}, "values": {"electronic_permittivity": 3.44, "refractive_index": 1.85, "principal_refractive_indices": [1.819, 1.871, 1.872], "birefringence": 0.053, "reflectance_below_the_gap": 0.09, "electronic_polarisability_Å3_per_formula_unit": 12.7, "electronic_permittivity_tensor": [[3.31, 0, -0.02], [0, 3.5, 0], [-0.02, 0, 3.5]], "born_charges_e": [{"site": "Ba", "mean": 2.67, "tensor": [[2.62, 0, 0.17], [0, 3.03, 0], [0.15, 0, 2.37]]}, {"site": "Hf", "mean": 5.46, "tensor": [[5.02, 0.37, -0.59], [0.4, 5.11, 0.28], [-0.04, 0.51, 6.24]]}, {"site": "Ge", "mean": 3.5, "tensor": [[3.34, 0, 0.32], [0, 3.81, 0], [-0.13, 0, 3.33]]}, {"site": "O1", "mean": -2.77, "tensor": [[-1.81, 0, 1.32], [0, -2.2, 0], [1.21, 0, -4.3]]}, {"site": "O2", "mean": -2.21, "tensor": [[-1.93, 0.31, 0.17], [0.22, -2.69, -0.64], [0.18, -0.66, -2.01]]}, {"site": "O3", "mean": -2.22, "tensor": [[-2.65, -0.65, -0.78], [-0.67, -2.19, -0.32], [-0.77, -0.36, -1.81]]}]}, "ground_state": {"method": "r²SCAN", "program": "dft", "energy_above_hull_meV_per_atom": 9, "magnetic_order": "none"}, "run_times": {"this_property": ["HSE06 single point (16 atoms, 16 k-points): 13 s on 16 vCPUs (AMD EPYC).", "HSE06 DFPT permittivity and Born charges with their ground state (16 atoms, 16 k-points, further k-points of its own for the field's response): 98 s on 16 vCPUs (AMD EPYC).", "Together these used 30 vCPU-minutes."]}}